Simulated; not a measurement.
{"title": "Ge₂H₆(g) → GeH₃* + GeH₃*, at the two atoms of one dimer (bare Si and bare Ge) on otherwise H-covered Si₀.₅Ge₀.₅(001)-2×1, strained to the lattice of Si (−2.0%)", "sort": "dissociative adsorption", "process": "epitaxy on Si₀.₅Ge₀.₅ from the vapour, or its doping, pretreatment or contamination", "equation": "Ge₂H₆(g) → GeH₃* + GeH₃*", "surface": "H-covered Si₀.₅Ge₀.₅(001)-2×1, strained to the lattice of Si (−2.0%): rows of dimers, eight to a cell. Each dangling bond bears H, except at the reacting site. The site is the two atoms of one dimer (Si and Ge), which are bare. What it costs to uncover a site isn't counted. In the equation, * marks a group on the surface.", "molecules": ["digermane"], "series": [{"series": "dissociative adsorption, as the crystal changes (reaction: Ge₂H₆(g) → GeH₃* + GeH₃*; face: (001)-2×1; cover of the other sites: H; strain: that of growth on Si; at the two atoms of one dimer (bare Si and bare Ge))", "what_changes": "the crystal", "here": "Si₀.₅Ge₀.₅"}, {"series": "dissociative adsorption, as the site's atoms change (reaction: Ge₂H₆(g) → GeH₃* + GeH₃*; crystal: Si₀.₅Ge₀.₅; face: (001)-2×1; cover of the other sites: H; site: the two atoms of one dimer; strain: that of growth on Si)", "what_changes": "the site's atoms", "here": "at the two atoms of one dimer (bare Si and bare Ge)"}, {"series": "dissociative adsorption, as the reaction changes (crystal: Si₀.₅Ge₀.₅; face: (001)-2×1; cover of the other sites: H; strain: that of growth on Si; at the two atoms of one dimer (bare Si and bare Ge))", "what_changes": "the reaction", "here": "Ge₂H₆(g) → GeH₃* + GeH₃*"}], "method": {"slab": "The slab has 7 atomic layers, and was built, before its strain, at the weighted mean of the r²SCAN+rVV10 lattice constants of Si and Ge. Its atoms are in one fixed random arrangement, apart from the site's, and other arrangements would give other values. Its lowest two layers are held, as is the underside's ending of H. The top's reconstruction and cover were chosen, and weren't tested against others. For this record DFT relaxed all but the 64 held atoms of the slab's 158 (Ge₅₆Si₅₆H₄₆), in a periodic cell of 15.37 by 15.37 Å at 90° (2.36 nm²) that is 27.5 Å high.", "dft": "Plane-wave PAW DFT in our DFT code, with a cutoff of 510 eV (around which the plane waves fade out), the single k-point (0.25, 0.25), Gaussian smearing of 0.02 eV and a dipole correction. Each gas is one molecule in a box, at the same cutoff. Structures were converged on r²SCAN+rVV10's own forces, to 0.03 eV/Å unless a doubt says otherwise, by our optimiser, in which a learned potential only chooses the next point. Each energy is then a single point with a search for lower electronic states, magnetic ones included. The values in HSE06-D3(BJ), rev-vdW-DF2 and RPBE are such single points on r²SCAN+rVV10's structures, and not those methods' own minima or saddles. RPBE has no dispersion term, so can put a state that dispersion binds, as it does a large adsorbed molecule, far too high.", "search": "Paths were searched with the potential PET-MAD (PET-MAD-S 1.6, learned from r²SCAN without spin), with D3(BJ) added. From 2 choices of reacting atoms it relaxed 100 poses with the bonds half made, tried to climb from 15 of them to saddles, and drove the bonds from 10 other starts, and found 11 paths, repeats included. The choices were of these sorts: GeH₃ goes to the Si atom and GeH₃ to the Ge atom; GeH₃ goes to the Ge atom and GeH₃ to the Si atom. 4 of the lowest paths were then tried in DFT. The record gives one that runs downhill from the gas if there is one, and otherwise the lowest, preferring those without side reactions. Each saddle has a negative curvature in DFT, and was followed down on both sides. A lower path, or another reaction altogether, may exist. Any barrier between the gas and the path's start wasn't searched for in DFT.", "clusters": "A value “on a cluster” is the slab's in HSE06-D3(BJ), plus the named method's less HSE06-D3(BJ)'s on H18Ge7Si4, which is cut from each structure around the reacting atoms, with H on its 12 cut bonds. A gas is its own cluster. Those runs are our DFT code's, all-electron and scalar-relativistic, with the functionals in x2c-TZVPPall with added diffuse functions, and with no counterpoise correction. Whatever the cluster leaves out, such as most of a molecule's binding by dispersion, stays the hybrid's. As a test of the cut, the change from r²SCAN+rVV10 to HSE06-D3(BJ) in the barrier differs by 0.08 eV between cluster and slab, or 10% of that value.", "zero_point_terms": "They are harmonic, from the vibrations of 14 atoms at and around the reacting bonds, with all the others held. Each is for r²SCAN+rVV10's own states, and needn't suit a method whose value is between others.", "warnings": "The optimiser's points go through the program's interface for dynamics, which can warn of a trajectory's energy whenever the search jumps to an unrelated structure. A real change of electronic state at a given structure shows against its single point, and is then listed as a doubt."}, "known_errors": ["This sort of step missed our check against measurements. Against 3 measured activation energies of hydrides' and HCl's sticking on Si(001) and Ge(001), with zero-point terms added and the lowest of our mechanisms for each, r²SCAN+rVV10 was off by 0.33 eV on average (98% of their mean size), and too low in each. On the same structures the error was 0.26 eV (77%) in HSE06-D3(BJ), 0.21 eV (62%) in rev-vdW-DF2, 0.19 eV (57%) in RPBE. An apparent activation energy of sticking is only a rough measure of the saddle's energy from the gas.", "In 94 random steps of this kind, a second search with two to four times the tries found a path more than 0.1 eV lower, or one with no barrier, in 6, where barriers averaged 1.0 eV. Six slower ones hadn't ended, and neither search can find a mechanism that wasn't among its routes.", "On our structures, mostly of non-metals, VASP's single points repeated 133 of r²SCAN+rVV10's barriers to 0.008 eV on average (1% of their mean size), and 159 reaction energies to 0.012 eV (1%). A finer k-mesh moved such values by under 0.01 eV on average (under 1%), and by 0.17 eV at most.", "Energies are electronic ones, extrapolated to no smearing, with no zero-point, thermal or entropy terms and no spin–orbit coupling. They hold for this slab and coverage, and the slab's size wasn't varied for this case."], "doubts": ["Some of these results are doubtful; see the notes after them."], "reacting_bonds": {"site_and_mechanism": "GeH₃ goes to the Si atom and GeH₃ to the Ge atom", "bonds_to_form": ["Ge159–Si11", "Ge160–Ge12"], "bonds_to_break": ["Ge159–Ge160"]}, "outcome": "One saddle was found on the path.", "values": [{"quantity": "barrier", "definition": "The energy of the saddle less that of the adsorbed complex. The path itself starts 0.08 eV above the latter, and no barrier between those two was calculated.", "eV": {"r²SCAN+rVV10": 0.83, "HSE06-D3(BJ)": 0.9, "rev-vdW-DF2": 0.82, "RPBE": 0.62, "ωB97M-V on a cluster": 1.05}, "agreement": "The slab's 3 methods with dispersion span 0.08 eV, or 10% of r²SCAN+rVV10's value.", "zero_point_term_to_add_eV": {"r²SCAN+rVV10": -0.06}}, {"quantity": "saddle's energy from the gas", "definition": "The energy of the saddle less that of the reactants apart. It's negative where the saddle lies below the gas's level.", "eV": {"r²SCAN+rVV10": 0.21, "HSE06-D3(BJ)": 0.07, "rev-vdW-DF2": 0.24, "RPBE": 0.82, "ωB97M-V on a cluster": 0.31}, "agreement": "The slab's 3 methods with dispersion agree on the sign, and span 0.17 eV, or 81% of r²SCAN+rVV10's value. RPBE, without dispersion, has the same sign as r²SCAN+rVV10.", "zero_point_term_to_add_eV": {"r²SCAN+rVV10": -0.04}}, {"quantity": "reverse barrier, with further reactions", "definition": "The energy of the saddle less that of the path's end. It isn't that of the equation as written, since other bonds have changed too (in the path's end, Si11–H164 formed).", "eV": {"r²SCAN+rVV10": 1.18, "HSE06-D3(BJ)": 1.24, "rev-vdW-DF2": 1.04, "RPBE": 0.93, "ωB97M-V on a cluster": 1.39}, "agreement": "The slab's 3 methods with dispersion span 0.20 eV, or 17% of r²SCAN+rVV10's value.", "zero_point_term_to_add_eV": {"r²SCAN+rVV10": -0.02}}, {"quantity": "largest rise", "definition": "Each method's own largest rise from one state to a later one, between the reactants and the products, among the states that it calculated. In r²SCAN+rVV10 it's from the adsorbed complex to the saddle.", "eV": {"r²SCAN+rVV10": 0.83, "HSE06-D3(BJ)": 0.9, "rev-vdW-DF2": 0.82, "RPBE": 0.82, "ωB97M-V on a cluster": 1.05}, "agreement": "The slab's 3 methods with dispersion span 0.08 eV, or 10% of r²SCAN+rVV10's value.", "zero_point_term_to_add_eV": {"r²SCAN+rVV10": -0.06}}, {"quantity": "adsorption energy", "definition": "The energy of the adsorbed complex less that of the reactants apart. It's negative where the gas binds, before it reacts. Only places near the reacting sites were searched.", "eV": {"r²SCAN+rVV10": -0.63, "HSE06-D3(BJ)": -0.83, "rev-vdW-DF2": -0.58, "RPBE": 0.2, "ωB97M-V on a cluster": -0.74}, "agreement": "The slab's 3 methods with dispersion agree on the sign, and span 0.25 eV, or 40% of r²SCAN+rVV10's value. RPBE, without dispersion, has the opposite sign to r²SCAN+rVV10.", "zero_point_term_to_add_eV": {"r²SCAN+rVV10": 0.02}}, {"quantity": "reaction energy, with further reactions", "definition": "The energy of the path's end less that of the reactants apart. It's negative where the step releases energy. The product is the minimum in which this path ends, and may not be the lowest. It isn't that of the equation as written, since other bonds have changed too (in the path's end, Si11–H164 formed).", "eV": {"r²SCAN+rVV10": -0.98, "HSE06-D3(BJ)": -1.17, "rev-vdW-DF2": -0.8, "RPBE": -0.11, "ωB97M-V on a cluster": -1.08}, "agreement": "The slab's 3 methods with dispersion agree on the sign, and span 0.37 eV, or 38% of r²SCAN+rVV10's value. RPBE, without dispersion, has the same sign as r²SCAN+rVV10.", "zero_point_term_to_add_eV": {"r²SCAN+rVV10": -0.02}}, {"quantity": "reaction energy to the lowest product found", "definition": "The same equation's energy, to the lowest product of a separate search over sites and conformers, which a learned potential proposed and DFT relaxed. No path to that product was calculated. This case's series take this value. Its route or site, before it relaxed: GeH₃ goes to the Si atom and GeH₃ to the Ge atom. In it Si11 is bonded to Si27, Ge159, Ge23 and Ge12; Ge12 is bonded to Ge160, Ge24, Ge28 and Si11; Ge159 is bonded to H166, H164, H165 and Si11; Ge160 is bonded to H163, H161, H162 and Ge12.", "eV": {"r²SCAN+rVV10": -2.36, "HSE06-D3(BJ)": -2.58, "rev-vdW-DF2": -2.03, "RPBE": -1.41}, "agreement": "The slab's 3 methods with dispersion agree on the sign, and span 0.55 eV, or 23% of r²SCAN+rVV10's value. RPBE, without dispersion, has the same sign as r²SCAN+rVV10."}], "rate_constants": {"about": "log₁₀ of rates in s⁻¹ over one saddle at one site, by harmonic transition-state theory. Each takes its method's energies, and r²SCAN+rVV10's quantum vibrations of the atoms that the zero-point terms cover, with those under 50 cm⁻¹ raised to that. The spread is that of the methods with dispersion. It isn't the whole error, since tunnelling, other paths, anharmonic motion and the other atoms' entropy are left out. None is given where a barrier is too low for the theory, or from a molecule that the method binds by under 3kT. They haven't been checked against measurements, and aren't rates of growth or etching.", "tables": [{"of": "From the gas over the saddle. It's for a free site and an ideal gas at 1 Torr, and holds while adsorbed molecules mostly desorb again. None is given where they would mostly fill the site.", "rates": [{"celsius": 400, "log10_per_second": {"r²SCAN+rVV10": -0.2, "HSE06-D3(BJ)": 0.9, "rev-vdW-DF2": -0.4, "RPBE": -4.8, "ωB97M-V on a cluster": -1.0}, "spread_in_decades": 1.9}, {"celsius": 600, "log10_per_second": {"r²SCAN+rVV10": 0.3, "HSE06-D3(BJ)": 1.1, "rev-vdW-DF2": 0.1, "RPBE": -3.3, "ωB97M-V on a cluster": -0.3}, "spread_in_decades": 1.4}, {"celsius": 800, "log10_per_second": {"r²SCAN+rVV10": 0.7, "HSE06-D3(BJ)": 1.3, "rev-vdW-DF2": 0.5, "RPBE": -2.2, "ωB97M-V on a cluster": 0.2}, "spread_in_decades": 1.1}, {"celsius": 1000, "log10_per_second": {"r²SCAN+rVV10": 0.9, "HSE06-D3(BJ)": 1.5, "rev-vdW-DF2": 0.8, "RPBE": -1.5, "ωB97M-V on a cluster": 0.5}, "spread_in_decades": 1.0}]}, {"of": "From the adsorbed complex over the saddle. The molecule can desorb instead, so this doesn't rank gases by how readily they react.", "rates": [{"celsius": 400, "log10_per_second": {"r²SCAN+rVV10": 6.7, "HSE06-D3(BJ)": 6.2, "rev-vdW-DF2": 6.8, "RPBE": null, "ωB97M-V on a cluster": 5.0}, "spread_in_decades": 1.8}, {"celsius": 600, "log10_per_second": {"r²SCAN+rVV10": 8.0, "HSE06-D3(BJ)": 7.7, "rev-vdW-DF2": 8.1, "RPBE": null, "ωB97M-V on a cluster": 6.8}, "spread_in_decades": 1.3}, {"celsius": 800, "log10_per_second": {"r²SCAN+rVV10": 8.9, "HSE06-D3(BJ)": 8.6, "rev-vdW-DF2": 9.0, "RPBE": null, "ωB97M-V on a cluster": 7.9}, "spread_in_decades": 1.1}, {"celsius": 1000, "log10_per_second": {"r²SCAN+rVV10": 9.5, "HSE06-D3(BJ)": 9.2, "rev-vdW-DF2": 9.5, "RPBE": null, "ωB97M-V on a cluster": 8.6}, "spread_in_decades": 0.9}]}]}, "notes": ["HSE06-D3(BJ)'s values, and those on a cluster that build on them, are less sure, since the program warned of the surface before the step (dispersion reference change)."], "states": {"about": "All of these are r²SCAN+rVV10's, unless a key names another method. An atom's number is its place in the cell, and a bonded neighbour is any atom within about 1.3 times the sum of the covalent radii, which at a saddle can be a mere contact. Energies count from the surface before the step, with any arriving gas far away. An imaginary wavenumber is from DFT's curvature along a direction that the optimiser's model gave, so its size is a lower limit. Stiff vibrations are the harmonic ones above 1300 cm⁻¹, of the atoms around the reacting bonds alone. Bader's charges are left out where their basins were doubtful, and on a slab with covalent bonds between like atoms, where their signs can mislead. Löwdin's are on another scale, and are too positive by the electrons that their orbitals miss, as their mean shows. A slab's gap and edges are those of the whole thin slab at its k-points, surface states and underside included, so they aren't the material's own. Those points omit Γ, so they can overstate even the slab's gap, and serve only to compare states. Where a molecule has no bound empty level, its LUMO is a state of its box. The dipole is the whole cell's, and is positive where its positive end is on top.", "in_order": [{"state": "the surface before the step", "is": "a minimum", "bonded_neighbours_Å": {"Si11": "Si27 2.33, Ge23 2.35, Ge12 2.41", "Ge12": "Si11 2.41, Ge24 2.50, Ge28 2.50"}, "loewdin_charges_e": {"Si11": 0.28, "Ge12": -0.13, "mean of all atoms": 0.03}, "gap_eV": {"r²SCAN+rVV10": 1.13, "HSE06-D3(BJ)": 1.54}, "band_edges_from_the_vacuum_eV": {"r²SCAN+rVV10": {"highest_filled": -5.07, "lowest_empty": -3.95}, "HSE06-D3(BJ)": {"highest_filled": -5.27, "lowest_empty": -3.73}}, "dipole_e_Å": 0.18}, {"state": "the arriving gas", "is": "a molecule of Ge₂H₆", "lengths_Å": {"Ge159–Ge160": 2.4}, "stiff_vibrations_per_cm": [2136, 2141, 2145, 2146, 2155, 2156], "bonded_neighbours_Å": {"Ge159": "H166 1.52, H165 1.52, H164 1.52, Ge160 2.40", "Ge160": "H162 1.52, H163 1.52, H161 1.52, Ge159 2.40"}, "loewdin_charges_e": {"Ge159": 0.28, "Ge160": 0.28, "mean of all atoms": 0.04}, "homo_lumo_gap_eV": {"r²SCAN+rVV10": 6.99, "HSE06-D3(BJ)": 7.16}}, {"state": "the adsorbed complex", "is": "a minimum off the path, the lowest that was found with the gas whole, which may lie at another site", "energy_eV": -0.63, "lengths_Å": {"Ge159–Ge160": 2.4, "H164–Si11": 1.77, "Ge159–Si11": 3.18}, "stiff_vibrations_per_cm": [1710, 2134, 2148, 2157, 2167, 2178], "bonded_neighbours_Å": {"Si11": "H164 1.77, Si27 2.34, Ge23 2.38, Ge12 2.47", "Ge159": "H165 1.52, H166 1.52, H164 1.62, Ge160 2.40", "Ge160": "H163 1.52, H162 1.52, H161 1.52, Ge159 2.40", "H164": "Ge159 1.62, Si11 1.77"}, "loewdin_charges_e": {"Si11": 0.26, "Ge159": 0.38, "Ge160": 0.29, "H164": -0.06, "mean of all atoms": 0.03}, "gap_eV": {"r²SCAN+rVV10": 1.44, "HSE06-D3(BJ)": 1.87}, "dipole_e_Å": 0.57, "other_bonds_since_the_reactants": "Si11–H164 formed"}, {"state": "the path's start", "is": "a minimum", "energy_eV": -0.55, "lengths_Å": {"Ge159–Si11": 3.05, "Ge160–Ge12": 3.97, "Ge159–Ge160": 2.41}, "other_bonds_since_the_reactants": "Si11–H164 formed"}, {"state": "the saddle", "is": "a saddle", "energy_eV": 0.21, "lengths_Å": {"Ge159–Si11": 2.88, "Ge160–Ge12": 2.77, "Ge159–Ge160": 2.65}, "angles_deg": {"Ge160–Ge159–Si11": 97, "Ge159–Ge160–Ge12": 77}, "imaginary_wavenumber_per_cm": 208, "stiff_vibrations_per_cm": [1645, 1945, 1965, 2017, 2023, 2126], "bonded_neighbours_Å": {"Si11": "H164 1.61, Si27 2.33, Ge23 2.37, Ge12 2.46, Ge159 2.88", "Ge12": "Si11 2.46, Ge28 2.46, Ge24 2.46, Ge160 2.77", "Ge159": "H165 1.55, H166 1.56, H164 1.75, Ge160 2.65, Si11 2.88", "Ge160": "H161 1.53, H162 1.54, H163 1.55, Ge159 2.65, Ge12 2.77"}, "loewdin_charges_e": {"Si11": 0.23, "Ge12": -0.11, "Ge159": 0.27, "Ge160": 0.3, "mean of all atoms": 0.03}, "gap_eV": {"r²SCAN+rVV10": 1.69, "HSE06-D3(BJ)": 2.09}, "dipole_e_Å": 0.3, "other_bonds_since_the_reactants": "Si11–H164 formed"}, {"state": "the path's end", "is": "a minimum", "energy_eV": -0.98, "lengths_Å": {"Ge159–Si11": 2.57, "Ge160–Ge12": 2.41, "Ge159–Ge160": 3.89}, "stiff_vibrations_per_cm": [1503, 1932, 1958, 2124, 2140, 2149], "bonded_neighbours_Å": {"Si11": "H164 1.61, Si27 2.35, Ge23 2.40, Ge12 2.44, Ge159 2.57", "Ge12": "Ge160 2.41, Ge24 2.42, Ge28 2.43, Si11 2.44", "Ge159": "H166 1.57, H165 1.57, H164 1.81, Si11 2.57", "Ge160": "H163 1.52, H161 1.52, H162 1.53, Ge12 2.41"}, "loewdin_charges_e": {"Si11": 0.23, "Ge12": 0.0, "Ge159": 0.01, "Ge160": 0.28, "mean of all atoms": 0.03}, "gap_eV": {"r²SCAN+rVV10": 1.86, "HSE06-D3(BJ)": 2.28}, "dipole_e_Å": 0.15, "other_bonds_since_the_reactants": "Si11–H164 formed"}]}, "structures": {"about": "Positions in Å of the reacting groups and the atoms that hold them, with the vacuum along +z. The slab is periodic in its plane, so two bonded atoms may be printed a cell apart. The minima and saddles are r²SCAN+rVV10's.", "the path's start": "Si11 8.70 7.75 15.06; Ge12 11.06 7.74 15.76; Ge23 7.80 5.77 14.12; Ge24 11.46 5.86 14.17; Si27 7.85 9.66 14.00; Ge28 11.46 9.51 14.05; Ge159 7.98 7.51 18.01; Ge160 9.39 9.15 19.07; H161 10.54 8.44 19.75; H162 9.89 10.13 18.02; H163 8.53 9.88 20.10; H164 7.71 8.01 16.50; H165 8.57 6.12 17.85; H166 6.54 7.42 18.51", "the saddle": "Si11 8.52 7.76 15.15; Ge12 10.94 7.72 15.57; Ge23 7.79 5.75 14.14; Ge24 11.48 5.80 14.14; Si27 7.84 9.67 14.00; Ge28 11.46 9.56 14.02; Ge159 8.64 7.77 18.02; Ge160 11.20 8.41 18.24; H161 11.70 7.06 18.75; H162 12.39 9.25 17.72; H163 10.78 9.24 19.48; H164 7.73 7.97 16.54; H165 8.50 6.22 18.00; H166 7.38 8.25 18.80", "the path's end": "Si11 8.45 7.78 15.31; Ge12 10.88 7.68 15.39; Ge23 7.81 5.80 14.11; Ge24 11.48 5.74 14.08; Si27 7.82 9.66 14.05; Ge28 11.45 9.61 14.01; Ge159 8.02 8.68 17.68; Ge160 11.78 7.68 17.63; H161 10.95 6.78 18.52; H162 13.21 7.13 17.56; H163 11.82 9.09 18.22; H164 7.52 7.36 16.56; H165 7.98 7.43 18.63; H166 6.48 8.97 17.63"}, "notes_on_the_results": {"doubts": ["At the path's end one of a fragment's own H atoms bridges to its site. The equation's product has no such bridge, and the way on to it wasn't calculated.", "By the path's end, Si11–H164 formed too. The equation doesn't show that, and the energies include it.", "Another proposed path, which might be lower, came to nothing in DFT. It reacted in another way first."]}, "run_times": ["relaxations with the learned potential PET-MAD and D3(BJ) (158 atoms): 33 s on 8 vCPUs (AMD EPYC).", "r²SCAN+rVV10 relaxation in our DFT code, with the learned potential PET-MAD choosing the steps, 9 runs (158 to 166 atoms): 90 to 286 s each on 16 vCPUs (AMD EPYC).", "r²SCAN+rVV10 single point in our DFT code, with a search for lower electronic states, 12 runs (158 to 166 atoms): 176 to 468 s each on 16 vCPUs (AMD EPYC, Intel Xeon).", "search for the step's paths with the learned potential PET-MAD and D3(BJ) (166 atoms): 2,647 s on 16 vCPUs (AMD EPYC).", "r²SCAN+rVV10 relaxation of a molecule in our DFT code, with the learned potential PET-MAD choosing the steps (8 atoms): 21 s on 8 vCPUs (AMD EPYC).", "r²SCAN+rVV10 single point of a molecule in our DFT code, with a search for lower electronic states (8 atoms): 20 s on 8 vCPUs (AMD EPYC).", "r²SCAN+rVV10 search for saddles and their ends in our DFT code, with the learned potential PET-MAD choosing the steps (166 atoms): 17,481 s on 16 vCPUs (AMD EPYC).", "rev-vdW-DF2 single point of a molecule in our DFT code, with a search for lower electronic states (8 atoms): 14 s on 8 vCPUs (AMD EPYC).", "RPBE single point of a molecule in our DFT code, with a search for lower electronic states (8 atoms): 6 s on 8 vCPUs (AMD EPYC).", "HSE06-D3(BJ) single point of a molecule in our DFT code, with a search for lower electronic states (8 atoms): 18 s on 8 vCPUs (AMD EPYC).", "rev-vdW-DF2 single point in our DFT code, with a search for lower electronic states, 2 runs (158 to 166 atoms): 155 to 206 s each on 16 vCPUs (AMD EPYC).", "RPBE single point in our DFT code, with a search for lower electronic states, 2 runs (158 to 166 atoms): 152 to 158 s each on 16 vCPUs (AMD EPYC).", "HSE06-D3(BJ) single point in our DFT code, with a search for lower electronic states, 2 runs (158 to 166 atoms): 29 to 32 s each on one H200.", "rev-vdW-DF2 single points on 3 structures in our DFT code, with a search for lower electronic states (166 atoms): 611 s on 16 vCPUs (AMD EPYC).", "RPBE single points on 3 structures in our DFT code, with a search for lower electronic states (166 atoms): 472 s on 16 vCPUs (AMD EPYC).", "HSE06-D3(BJ) single points on 3 structures in our DFT code, with a search for lower electronic states (166 atoms): 82 s on one H200.", "r²SCAN+rVV10 force constants by finite differences in our DFT code, 4 runs (158 to 166 atoms): 848 to 3,468 s each on 16 vCPUs (AMD EPYC, Intel Xeon).", "r²SCAN+rVV10 force constants by finite differences in our DFT code (8 atoms): 106 s on 8 vCPUs (AMD EPYC).", "search for the lowest product with the learned potential PET-MAD and D3(BJ) (166 atoms): 470 s on 16 vCPUs (AMD EPYC).", "ωB97M-V single point in our DFT code, with a search for lower electronic states (166 atoms): 102 s on one H200.", "single points of a molecule or a capped cluster in HSE06-D3(BJ), ωB97M-V, r²SCAN+rVV10, in a triple-zeta basis, in our DFT code, 5 runs (8 to 29 atoms): 7 to 127 s each on 8 vCPUs (AMD EPYC, Intel Xeon)."]}